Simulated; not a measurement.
{"title": "The binding of Ru–N pairs in Cu", "host": {"structure": "face-centred cubic", "space_group": "Fm-3m (225)", "sites_in_the_supercell": 108, "its_shortest_side_Å": 10.7}, "method": "Plane-wave PAW DFT in VASP 6.6.1, at 0 K and with no zero-point energy, in one periodic supercell of the ideal crystal. The learned potential PET-MAD proposed starts, and r²SCAN relaxed them. PBEsol and RPBE are single points on those structures, scaled to each one's own volume, and might themselves prefer others. All three share r²SCAN's corrections for a denser k-mesh and for elastic images. Relaxations were at a fixed lattice, at 420 eV on a 2×2×2 shifted mesh. The pairs' began shaken, and any symmetry that they nearly ended with was then made exact. The guests' values are from final single points at 500 eV, on a 4×4×4 shifted mesh, with Gaussian smearing of 0.2 eV extrapolated to none. The denser mesh is 6×6×6 shifted, with r²SCAN's density held, so VASP warns of its stress and forces, which aren't used. The potential relaxed 33 placings of the pair, and r²SCAN 3 of those: the nearest few, and the potential's lowest. So a lower form, or a bound one further apart, can have been missed. Sites are compared without the correction for images, with a replaced atom going to the bulk. Alone, Ru was relaxed with spin. No lone moment over 0.15 μB lasted, and the pairs ran without spin. A run with spin began with a few cycles of PBEsol+U, which aren't meant to converge, so that its moments started full. No value has a U.", "definitions": "A binding energy is the total energy of the two lone guests' cells, less that of the pair's cell and the perfect one, so it's positive where they attract. It's corrected for each cell's elastic energy with its periodic images, by point dipoles in an anisotropic continuum, from r²SCAN's stresses and stiffness in all three methods. Each guest is on the site that r²SCAN found lowest for it alone, of those listed as tried, and may shift in a pair. Only the lowest place of each sort is given, and another, such as a second kind of void, can lie within 0.03 eV. The host lacks only the atoms that the guests replace. No further vacancy, antisite or third guest takes part, and nothing precipitates, though any of those may lie far lower. Spins are collinear, with no spin–orbit coupling. A relaxation volume is that by which the free crystal would swell, and a moment is that in the atom's own sphere. A guest's neighbours are the host's atoms up to 0.35 Å beyond its nearest. A lone guest's offset of under 0.1 Å from its site may only be left from a shaken start.", "lab_check": "Pairs of a substitutional and an interstitial guest missed our mark against measurements. For O with Ti, V and Ta in Nb, r²SCAN binds too weakly by 0.19, 0.14 and 0.24 eV (27, 25 and 80%), so its mean error is 37% of their mean binding, where the mark was 30%. The signs and the order are right. Those measurements (Lauf and Altstetter, Acta Metall. 27, 1979) rest on a model of trapping in alloys of a few per cent. No other host, and no interstitial but O, was checked.", "known_errors": "The cell's size is probably the largest error. Going from 108 to 256 atoms moved r²SCAN's binding energy of the closest pair by 0.004 eV (2%) for Al–Al in Cu and 0.005 (10%) for Cu–Cu in Al, but by 0.08 (48%) for Ti–O in Al, whose greatest fell by 0.06 (60%). So one of under about 0.1 eV may be the cell's, even where the methods agree. Relaxing at the coarser settings can leave 0.02 eV, which is 20% of a weak binding of 0.1 eV. In five cases, denser meshes moved r²SCAN's by up to 0.024 eV (at most 14% of a case's largest), and the other two methods', with the shared correction, by up to 0.04 (at most 42%). In two, a higher cutoff with harder datasets moved them by up to 0.008 eV (5%). Those tests moved a lone guest's relaxation volume by up to 1.3 Å³ (20%). A harder search with the same potential, from another seed, found no lower pair in 6 of 6 cases. All these tests were in Al or Cu, but for one of the self-consistent mesh in Mo. Halving the smearing moves a binding energy by 0.005 eV on average (5% of a weak one), and by up to 0.025. No second code has repeated these values.", "host's_volume_per_atom_Å³": {"r²SCAN": 11.39, "PBEsol": 11.31, "RPBE": 12.41}, "lone_guests_in_r²SCAN": {"Ru": {"site": "in place of Cu", "neighbours_Å": "12 Cu at 2.56", "off_its_site_Å": 0.0, "Bader_charge": -0.26, "moment_μB": 0.0, "relaxation_volume_Å³": 3.2, "principal_elastic_dipoles_eV": [3.3, 3.3, 3.3]}, "N": {"site": "between the sites", "other_sites_tried_eV_above_it": {"off-centre in a vacancy of Cu": 0.79}, "neighbours_Å": "6 Cu at 1.92", "Bader_charge": -1.2, "relaxation_volume_Å³": 10.0, "principal_elastic_dipoles_eV": [10.2, 10.2, 10.2]}}, "pairs": [{"distance_Å": 1.86, "binding_energy_eV": {"r²SCAN": 0.615, "PBEsol": 0.64, "RPBE": 0.648}, "of_which_the_corrections_eV": {"for_images": 0.017, "to_the_densest_mesh": -0.037}, "r²SCAN": {"shared_neighbours": 4, "change_in_relaxation_volume_Å³": 0.3, "host's_largest_move_Å": 0.16, "Ru": {"neighbours_Å": "4 Cu at 2.52, 4 Cu at 2.60, 4 Cu at 2.71", "off_its_site_Å": 0.09, "Bader_charge": 0.07}, "N": {"neighbours_Å": "1 Cu at 1.93, 4 Cu at 1.94", "Bader_charge": -1.13}}}, {"distance_Å": 3.12, "binding_energy_eV": {"r²SCAN": -0.101, "PBEsol": -0.102, "RPBE": -0.102}, "of_which_the_corrections_eV": {"for_images": 0.011, "to_the_densest_mesh": -0.023}, "r²SCAN": {"shared_neighbours": 3, "change_in_relaxation_volume_Å³": -0.4, "host's_largest_move_Å": 0.15, "Ru": {"neighbours_Å": "3 Cu at 2.53, 6 Cu at 2.57, 3 Cu at 2.62", "off_its_site_Å": 0.05, "Bader_charge": -0.24}, "N": {"neighbours_Å": "3 Cu at 1.91, 3 Cu at 1.93", "Bader_charge": -1.18}}}, {"distance_Å": 4.08, "binding_energy_eV": {"r²SCAN": 0.018, "PBEsol": 0.012, "RPBE": 0.026}, "of_which_the_corrections_eV": {"for_images": 0.012, "to_the_densest_mesh": -0.027}, "r²SCAN": {"shared_neighbours": 1, "change_in_relaxation_volume_Å³": 0.0, "host's_largest_move_Å": 0.16, "Ru": {"neighbours_Å": "1 Cu at 2.51, 1 Cu at 2.53, 2 Cu at 2.54, 2 Cu at 2.55, 2 Cu at 2.56, 4 Cu at 2.58", "off_its_site_Å": 0.05, "Bader_charge": -0.26}, "N": {"neighbours_Å": "1 Cu at 1.90, 1 Cu at 1.91, 4 Cu at 1.92", "Bader_charge": -1.2}}}], "greatest_binding_energy_of_these_eV": {"r²SCAN": 0.615, "PBEsol": 0.64, "RPBE": 0.648}, "the_methods'_agreement": {"the_closest_form": "attracts in r²SCAN, PBEsol and RPBE", "each_method's_lowest_form": "attracts in r²SCAN, PBEsol and RPBE", "methods_that_prefer_another_form_than_r²SCAN's_by_over_0.02_eV": "none"}, "pairing_constant": {"about": "The number of pairs over the product of the lone guests' numbers, all three counted per host atom, in a dilute solution at equilibrium. It's summed over the listed forms that bind, each by its number of orientations, and has no vibrational or magnetic entropy, so it's good only to an order of magnitude at best. It's less sure where a lone guest rattles on its site, as F does in Cu, whose 24 orientations could as well count as one. The guests may not move fast enough to reach it.", "log10_at_100_°C": {"r²SCAN": 9.1, "PBEsol": 9.4, "RPBE": 9.5}, "log10_at_400_°C": {"r²SCAN": 5.4, "PBEsol": 5.6, "RPBE": 5.6}}, "atoms_near_r²SCAN's_lowest_pair_Å": "Ru 0.00 0.00 0.00; N 0.00 0.00 1.86; Cu 0.00 0.00 3.79; Cu 1.94 0.00 1.90; Cu -1.94 0.00 1.90; Cu 0.00 1.94 1.90; Cu 0.00 -1.94 1.90; Cu 1.83 0.00 -1.73; Cu -1.83 0.00 -1.73; Cu 0.00 1.83 -1.73; Cu 0.00 -1.83 -1.73; Cu 1.84 1.84 0.05; Cu -1.84 1.84 0.05; Cu 1.84 -1.84 0.05; Cu -1.84 -1.84 0.05; Cu 1.82 1.82 3.69; Cu -1.82 1.82 3.69; Cu 1.82 -1.82 3.69; Cu -1.82 -1.82 3.69", "doubts": ["Some of these results are doubtful; see the notes after them."], "notes_on_the_results": {"doubts": ["At 4.08 Å, the correction to the densest mesh is over half the size of r²SCAN's binding energy, and a denser one could change it again. The methods share that correction, so their agreement doesn't test it."]}, "run_times": ["a reference's energy against its size, by r²SCAN in VASP (1 atoms): 138 s on 32 vCPUs (AMD EPYC).", "a reference's energy against its size, by PBEsol in VASP (1 atoms): 50 s on 32 vCPUs (AMD EPYC).", "a reference's energy against its size, by RPBE in VASP (1 atoms): 55 s on 32 vCPUs (AMD EPYC).", "a relaxation by r²SCAN at the quick settings, in VASP, 9 runs (108 to 109 atoms): 539 to 3,537 s each on 32 vCPUs (AMD EPYC, Intel Xeon).", "the strained host, for its stiffness, by r²SCAN in VASP, 6 runs (1 atoms): 391 to 592 s each on 32 vCPUs (AMD EPYC).", "tests of the perfect cell for a distortion and a moment, by r²SCAN in VASP (108 atoms): 4,659 s on 32 vCPUs (AMD EPYC).", "a single point by r²SCAN at the final settings, and on a denser mesh with its density held, in VASP, 7 runs (108 to 109 atoms): 1,331 to 9,505 s each on 32 vCPUs (AMD EPYC, Intel Xeon).", "a search with the learned potential PET-MAD, 6 runs: 26 to 166 s each on 8 vCPUs (AMD EPYC, Intel Xeon).", "a single point by PBEsol at the final settings, in VASP, 6 runs (108 to 109 atoms): 366 to 2,046 s each on 32 vCPUs (AMD EPYC, Intel Xeon).", "a single point by RPBE at the final settings, in VASP, 6 runs (108 to 109 atoms): 449 to 2,563 s each on 32 vCPUs (AMD EPYC, Intel Xeon)."]}